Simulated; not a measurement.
{"formula": "NbVO4", "space_group": "I4_1/a", "property": "magnetic ground state among collinear orders", "method": {"name": "r²SCAN+U (U = 1 eV on V)", "program": "dft", "known_error": "On oxides and halides with a U in our tests, it told rightly whether a magnet has a net moment or is an antiferromagnet in 158 of 184, missed measured ordered moments by 0.3 μB on average, and gave an order to 10 of 11 that really have none. Its competing phases and elements may have used any of our builds. Put on one zero, their energies agreed within 0.13 meV per atom in nine of ten, but about one magnetic run in fifty ended in another state."}, "notes": ["The moments are spins alone, and a site's is that within a sphere whose radius is about 0.4 of its atom's shortest bond.", "In our tests on oxides, the gap in r²SCAN with a U missed measured ones by 0.5 eV on average, and was about as often too wide as too narrow."], "caution": "Some of these results are doubtful; see the notes after them.", "structure": {"origin_choice": 2, "cell": {"a": 4.871, "c": 10.229}, "sites": [["Nb", "4a", 0, 0.25, 0.125], ["V", "4b", 0, 0.25, 0.625], ["O", "16f", 0.2613, 0.001, 0.2827]], "relaxed_in": "r²SCAN+U (U = 1 eV on V)", "starting_structure": "a calculated one from the Materials Project"}, "values": {"magnetic_order": "ferromagnetic", "kind_of_order_is_decided_in_this_method": true, "net_moment_μB_per_formula_unit": 2.0, "magnetisation_T": 0.38, "site_moments_μB": {"V": 1.57}, "list_of_orders": [{"order": "parallel spins", "energy_meV_per_magnetic_atom": 0}, {"order": "spins opposed in 1/4 of the V–V pairs at 3.53 Å and half at 4.87 Å", "energy_meV_per_magnetic_atom": 2.4}, {"order": "spins opposed in half of the V–V pairs at 3.53 Å and all at 4.87 Å", "energy_meV_per_magnetic_atom": 6.3}, {"order": "spins opposed in half of the V–V pairs at 3.53 Å and none at 4.87 Å", "energy_meV_per_magnetic_atom": 8.4}, {"order": "spins opposed in all of the V–V pairs at 3.53 Å and none at 4.87 Å", "energy_meV_per_magnetic_atom": 16.1}]}, "ground_state": {"method": "r²SCAN+U", "program": "dft", "energy_above_hull_meV_per_atom": 86}, "notes_on_the_results": {"notes": ["By their coarse meshes of k-points, the list's energies can be several meV off.", "The crystal lies 86 meV per atom above another structure of this formula, one from OQMD in space group C2/m.", "This is the lowest state found from seven collinear starts. The list's distances and energies, per V, are from rougher runs with fewer k-points, on the structure relaxed from parallel spins. With the full k-points, and relaxed only where that promised a gain, the best other state lies 2.4 meV per V higher. The gap depends on the magnetic order: on the k-points of the final runs in r²SCAN+U, an order with opposed spins at +2.4 meV per V has a gap about 0.3 eV wider than the given order's. The list leaves out further states, from +10.5 up.", "The electrons with a U may settle in several states, and this is the lowest that a search found in this cell."]}}